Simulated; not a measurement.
{"formula": "ZnV2O6", "space_group": "Pbcn", "property": "point defect", "of": {"defect": "Cl on O's site", "site": ["O", "8d", 0.0837, 0.1247, 0.5988]}, "method": {"name": "HSE06 supercell at one k-point, with the atoms held where r²SCAN left them after a search in PBEsol, and corrected for its size", "program": "VASP 6.6.1, with our DFT code for the band gap and the permittivities, and pydefect 0.10.1 for the correction", "known_error": "Twenty donors' levels were 0.13 eV from measured ones on average, but the eight deeper than 0.1 eV were 0.3 off and the worst 1.2."}, "notes": ["Only the nearest neighbours are listed, so longer bonds may be left out.", "In such a compound of V, HSE06's gap may be too wide as well as too narrow, and the levels' depths err with it.", "The remaining notes are on the crystal's structure and ground state.", "In our tests on thirteen oxides of pentavalent V, the gap in r²SCAN was from 13% narrower than the measured one to 30% wider, and more often wider."], "caution": "Some of these results are doubtful; see the notes after them.", "structure": {"cell": {"a": 13.515, "b": 5.589, "c": 4.778}, "sites": [["Zn", "4c", 0, 0.188, 0.25], ["V", "8d", 0.1627, 0.3158, 0.7464], ["O", "8d", 0.0837, 0.1247, 0.5988], ["O", "8d", 0.0984, 0.3997, 0.0516], ["O", "8d", 0.2467, 0.3644, 0.4046]], "relaxed_in": "r²SCAN", "starting_structure": "a calculated one from the Materials Cloud three-dimensional crystals database, as copied in the data set Massive Atomic Diversity"}, "values": {"host_band_gap_eV": 3.51, "stable_charges": [1, 0], "transition_levels": [{"charges": "+1/0", "above_valence_band_eV": 2.02, "below_conduction_band_eV": 1.49}]}, "ground_state": {"method": "r²SCAN", "program": "our DFT code", "energy_above_hull_meV_per_atom": 11, "magnetic_order": "none"}, "notes_on_the_results": {"notes": ["Charges from +1 to −1 were calculated, in a supercell of 144 atoms whose images lie 11.1 Å apart. There, at one mean-value k-point, away from Γ, VASP relaxed 13 defect structures with PBEsol, and then, with r²SCAN, the best at each charge that the defect held. A relaxation stops, often at its first step in the second functional, once it is predicted to gain under 4 meV more in the first or 8 meV in the second, and that gain is counted. One that runs out of steps may have up to 50 meV left. The size correction (after Kumagai and Oba) uses a static permittivity of 22 to 34 by axis. Of three sites it is on the one that is lowest at a charge of +1, by 0.08 and 0.37 eV in PBEsol. Its other charges were started only there, and on another site its levels may differ.", "VASP then ran HSE06 on two of the defect's structures and on the perfect cell, with the atoms held. Those are the states that were stable in r²SCAN or might become so, and the hybrid hasn't tested any other charge. The valence-band top is the perfect cell's highest level, moved by r²SCAN's step from its k-point to the true top, and the gap of 3.5 eV is HSE06's by our DFT code.", "As the Fermi level rises through the gap, the defect's charge goes from +1 to 0. (+1/0) lies 2.02 eV above the valence-band top and 1.49 eV below the conduction-band bottom. No negative state was found to be stable in the gap.", "Counting from the valence-band top, the study from r²SCAN's energies, in the same gap, has (+1/0) at 2.42 eV.", "At a charge of +1, it has 2 Zn at 2.23 to 2.34 Å and 1 V at 2.30 Å, where O had 1 V at 1.67 Å and 2 Zn at 2.05 to 2.20 Å. At a charge of 0, with one unpaired electron and 82% of the atoms' spin on one V, it has 2 Zn at 2.23 to 2.32 Å and 1 V at 2.28 Å, where O had 1 V at 1.67 Å and 2 Zn at 2.05 to 2.20 Å.", "At a charge of +1, HSE06 leaves a force of 0.8 eV/Å, net of any in the perfect cell, on an atom, so that state might gain up to some tenths of an eV by relaxing.", "At a charge of −1 the extra electrons spread widely from each of the search's usual starting structures that settled in PBEsol, whose conduction band lies too low. A DX centre isn't ruled out.", "The remaining notes are on the crystal's structure and ground state.", "Another structure of this formula, one from the Materials Project in space group C2/m, lies 6 meV per atom below the crystal."]}, "run_times": {"this_property": ["Our DFT code, r²SCAN single point (36 atoms, 24 k-points): 17 s on 4 vCPUs (AMD EPYC).", "Our DFT code, HSE06 single point with band energies (36 atoms, 24 k-points, bands at 6 k-points): 4.4 min on 16 vCPUs (AMD EPYC).", "Our DFT code, r²SCAN single point with band energies (36 atoms, 64 k-points, bands at 4 k-points): 8 s on 16 vCPUs (AMD EPYC).", "Our DFT code, r²SCAN DFPT Γ-point phonons, permittivity and Born charges with their ground state (36 atoms, 40 k-points, further k-points of its own for the field's response): 1.8 min on 16 vCPUs (AMD EPYC).", "pydefect, finite-size charge corrections, 13 runs: 2 to 4 s each on 4 vCPUs, summing to 34 s.", "Its runs, timed or not, include those on the perfect crystal, and the semilocal search for the defect's structures."]}}